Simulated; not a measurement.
{"formula": "Rb3Bi2UTe6", "space_group": "C2/m", "property": "relaxed structure and formation energy", "method": {"name": "r²SCAN+rVV10", "program": "dft", "known_error": "On compounds of Pa to Cm in our tests, with or without rVV10, it missed over 50 measured formation enthalpies by 0.07 to 0.08 eV per atom and 147 volumes by 2.2% on average. Its competing phases and elements may have used any of our builds. Put on one zero, their energies agreed within 0.13 meV per atom in nine of ten, but about one magnetic run in fifty ended in another state."}, "notes": ["A learned potential took the relaxation's first steps, and DFT finished it. No distortion of lower symmetry was looked for, except any that an order of spins or orbitals brings, so the crystal may be unstable against one.", "The values with spin–orbit coupling rest on a further run, with no atom moved and the spins started along c. All the others leave it out. With Pa to Cm we haven't tested the coupling's effect on the formation energy against measurement, and it can differ much between functionals and between programs.", "The hull is built from a list of measured and predicted phases of these elements, in the same method. Most of those were relaxed by a learned potential and then loosely by DFT, which in a few left the potential's cell as it was.", "In our tests the cohesive energies of Th to Cm missed by up to 1 eV per atom.", "Without spin–orbit coupling, which lowers free atoms of Tl, Pb, Bi and Po, the cohesive energy is too high.", "A label such as Rb1 counts that element's sites, in the structure's order.", "The formation energy is relative to bcc Rb, rhombohedral Bi, α-U and trigonal Te.", "Our list of phases has no other structure of this formula, so none was compared.", "A partly filled 5f shell has several states in r²SCAN, and a calculation can end in one that is up to 0.1 eV per atom above the lowest, with another gap and another ranking of the magnetic orders.", "The moments on uranium are the spins alone, without the orbital moment, which opposes the spin and is usually as large or larger. The real moments on uranium, and their order, may be quite different, or they may vanish.", "Uranium has no stable isotope, so this crystal is radioactive.", "Its gap is called direct or indirect in the zone of the magnetic cell, which is twice as large as the crystal's primitive cell and folds its bands.", "With moments on an open 5f shell, the gap in r²SCAN+rVV10 was typically one to two thirds of HSE06's in our tests, both without spin–orbit coupling, which may narrow them.", "With spin–orbit coupling a gap in r²SCAN+rVV10 is usually too narrow, so it needn't be nearer the real one than the gap without.", "r²SCAN+rVV10 can choose the wrong magnetic order, or give one to a crystal that really has none."], "values": {"formation_energy_eV_per_atom": -0.899, "energy_above_hull_meV_per_atom": 1, "cohesive_energy_eV_per_atom": 3.28, "band_gap_eV": 0.63, "gap_is_direct": true, "least_direct_gap_eV": 0.63, "density_g_per_cm3": 6.01, "volume_Å3_per_atom": 38.66, "magnetic_order": "antiferromagnetic", "kind_of_order_is_decided_in_this_method": true, "net_moment_μB_per_formula_unit": 0.0, "formation_energy_with_spin_orbit_eV_per_atom": -0.844, "band_gap_with_spin_orbit_eV": 0.0, "dimensions_of_bonding": 3, "is_polar": false, "nearest_neighbours_Å": {"Bi–Te": 3.16, "U–Te": 3.19, "Rb–Te": 3.62}, "neighbours": {"Rb1": "6 Te (2 at 3.62 and 4 at 3.64 Å) [RbTe₆ octahedron, angles 78 to 102°]", "Rb2": "6 Te (2 at 3.62 and 4 at 3.64 Å) [RbTe₆ octahedron, angles 78 to 102°]", "Bi": "6 Te at 3.16 Å [BiTe₆ octahedron, angles 87 to 93°]", "U": "6 Te at 3.19 Å [UTe₆ octahedron, angles 87 to 93°]", "Te1": "2 Bi at 3.16 Å, 1 U at 3.19 Å and 3 Rb (1 at 3.62 and 2 at 3.64 Å)", "Te2": "2 Bi at 3.16 Å, 1 U at 3.19 Å and 3 Rb (1 at 3.62 and 2 at 3.64 Å)"}, "lowest_mixture_of_other_formulas": [{"formula": "RbBiTe2", "space_group": "R-3m", "share_of_atoms": 0.667, "formation_energy_eV_per_atom": -0.727, "structure_is_by_analogy": true}, {"formula": "RbUTe2", "space_group": "R-3m", "share_of_atoms": 0.333, "formation_energy_eV_per_atom": -1.246, "structure_is_from": "Alexandria"}], "energy_above_that_mixture_meV_per_atom": 1}, "structure": {"cell": {"a": 7.967, "b": 13.799, "c": 8.847, "beta": 107.47}, "sites": [["Rb", "2a", 0, 0, 0], ["Rb", "4g", 0, 0.3334, 0], ["Bi", "4h", 0, 0.1667, 0.5], ["U", "2d", 0, 0.5, 0.5], ["Te", "4i", 0.2326, 0, 0.7056], ["Te", "8j", 0.2365, 0.332, 0.7057]], "relaxed_in": "r²SCAN+rVV10", "before_relaxation": {"source": "a calculated one from the Alexandria database", "space_group": "C2/m", "cell": {"a": 8.035, "b": 13.916, "c": 8.982, "beta": 107.32}, "sites": [["Rb", "2a", 0, 0, 0], ["Rb", "4g", 0, 0.3315, 0], ["Bi", "4h", 0, 0.1664, 0.5], ["U", "2d", 0, 0.5, 0.5], ["Te", "4i", 0.2365, 0, 0.7029], ["Te", "8j", 0.2328, 0.3344, 0.7022]]}}, "notes_on_the_results": {"notes": ["Through its 6 Te, Bi shares edges with 3 Bi and 3 U. Through its 6 Te, U shares edges with 6 Bi. That count leaves out Rb.", "With spin–orbit coupling any gap is at most 0.02 eV."]}, "run_times": {"relaxation_and_ground_state": ["The learned potential PET-OMat, first guess at the structure, which DFT may not use (12 atoms): 8 s on 4 vCPUs (Intel Xeon).", "r²SCAN+rVV10 single point (12 atoms, 3×3×3 k-mesh, spin-polarised): 2.2 min on 4 vCPUs (Intel Xeon).", "r²SCAN+rVV10 single point, 8 runs (spin-polarised): from 29 s (12 atoms, 45 k-points, light settings) to 2.1 min (12 atoms, 128 k-points) on 16 vCPUs (Intel Xeon), summing to 7.7 min.", "r²SCAN+rVV10 relaxation, 2 runs (12 atoms, spin-polarised): 2.4 min (100 k-points, 2 steps) and 4.5 min (45 k-points, 7 steps) on 16 vCPUs (Intel Xeon).", "r²SCAN+rVV10 relaxation, 2 runs (24 atoms, spin-polarised): 23 min (48 k-points, 2 steps) and 33 min (24 k-points, 5 steps) on 32 vCPUs (Intel Xeon).", "r²SCAN+rVV10 single point (12 atoms, 45 k-points, light settings): 24 s on 4 vCPUs (Intel Xeon).", "r²SCAN+rVV10 single point, 2 runs (24 atoms, spin-polarised, light settings): 64 s (24 k-points) and 83 s (32 k-points) on 16 vCPUs (Intel Xeon).", "r²SCAN+rVV10 relaxation, with its SCF unconverged, 2 runs (24 atoms, spin-polarised): 6.5 min (24 k-points) and 17 min (48 k-points) on 16 vCPUs (Intel Xeon).", "r²SCAN+rVV10 single point with band energies, 3 runs (24 atoms, spin-polarised): from 59 s (18 k-points, bands at 12 k-points) to 6.9 min (48 k-points, bands at 116 k-points) on 16 vCPUs (Intel Xeon), summing to 11 min.", "r²SCAN+rVV10+SOC single point with band energies (24 atoms, 18 k-points, bands at 12 k-points): 6.5 min on 16 vCPUs (Intel Xeon).", "Together these used 46 vCPU-hours."]}}